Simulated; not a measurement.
{"material": "amorphous B₃₇H₃₀N₂₅C₈ at 2.038 g/cm³", "nominal_atomic_percent": {"B": 37.0, "C": 8.0, "H": 30.0, "N": 25.0}, "how_its_cells_were_made": "Learned potentials (NEPs) cooled 6 melts of about 125 atoms (starting temperature 3700 to 4000 K) at 8.2 to 540 K/ps, at the stated density. Of several coolings of each, the amorphous one of lowest energy was annealed by the learned potential PET-MAD. The amorphous ones were 6 from NEP89. VASP, in r²SCAN+rVV10 without spin, then relaxed each glass's atoms at 0 K. Springs hindered gas molecules from forming while it was hot. The density is an input. So fast a quench leaves far more dangling bonds than a real film has, and the composition may really crystallise or unmix.", "cell": "Number 3 of 6. One cell's values scatter about the glass's.", "atoms_in_the_cell": {"B": 46, "C": 10, "H": 37, "N": 31}, "structure": {"method": "A learned potential's quench, last relaxed in r²SCAN+rVV10 by our DFT code.", "cubic_cell_side_angstrom": 9.609, "positions_angstrom": {"B": [[2.27, 3.89, 0.01], [0.94, 8.98, 2.78], [5.23, 1.69, 8.08], [7.21, 1.57, 5.42], [6.87, 2.32, 7.87], [6.06, 7.25, 5.55], [2.72, 1.17, 4.07], [3.86, 5.76, 0.14], [5.34, 5.61, 7.51], [8.17, 6.78, 2.75], [0.62, 9.3, 5.31], [1.8, 9.53, 0.3], [8.56, 2.44, 0.24], [2.47, 7.82, 9.08], [0.07, 7.06, 4.75], [8.03, 8.32, 8.56], [6.36, 6.3, 1.04], [4.58, 8.03, 0.85], [9.1, 0.82, 0.52], [2.12, 5.62, 7.95], [6.71, 4.12, 6.25], [0.84, 3.25, 7.94], [4.55, 3.2, 0.53], [0.69, 3.05, 2.01], [1.92, 7.59, 6.42], [2.41, 8.09, 2.48], [7.02, 4.33, 8.96], [5.63, 3.1, 1.78], [1.96, 5.52, 5.31], [7.31, 6.47, 4.85], [2.1, 3.59, 4.06], [6.79, 8.73, 6.38], [5.87, 3.3, 4.19], [2.3, 0.2, 1.92], [6.74, 1.2, 3.04], [1.54, 0.2, 7.56], [0.21, 8.48, 0.61], [1.22, 2.02, 5.81], [8.25, 9.08, 4.14], [8.33, 4.8, 1.4], [0.54, 5.25, 3.19], [4.06, 4.16, 5.79], [5.42, 0.87, 0.97], [6.64, 8.6, 2.1], [2.95, 8.5, 0.94], [0.75, 2.06, 9.17]], "C": [[7.73, 0.1, 5.62], [3.26, 1.25, 2.65], [4.56, 1.7, 9.51], [3.51, 7.38, 3.38], [0.67, 0.15, 1.43], [6.6, 8.55, 7.94], [4.94, 6.63, 6.41], [7.73, 5.02, 5.36], [4.5, 1.08, 6.82], [8.71, 6.92, 8.24]], "H": [[8.66, 5.12, 5.94], [3.49, 1.49, 6.78], [4.38, 7.4, 6.93], [4.63, 5.61, 8.44], [5.07, 4.76, 2.94], [4.21, 0.72, 2.64], [0.55, 2.02, 2.58], [4.95, 1.3, 5.85], [3.78, 6.42, 2.93], [0.4, 7.32, 0.71], [5.64, 2.85, 7.78], [8.26, 3.01, 2.16], [8.51, 0.28, 6.36], [3.86, 4.25, 6.98], [9.42, 7.87, 6.67], [0.74, 4.01, 6.05], [6.1, 7.6, 8.13], [3.59, 1.24, 9.31], [0.18, 6.92, 8.19], [2.26, 2.14, 1.06], [7.2, 7.4, 6.21], [8.4, 2.76, 6.57], [3.19, 8.73, 7.48], [4.43, 9.61, 6.88], [8.51, 6.33, 9.13], [2.64, 8.02, 5.58], [8.3, 6.34, 7.42], [5.86, 8.5, 5.37], [4.23, 6.23, 5.7], [2.96, 0.19, 4.71], [3.42, 2.27, 2.29], [8.07, 1.36, 1.01], [4.44, 7.97, 3.44], [6.03, 9.26, 8.51], [6.51, 1.13, 8.1], [8.07, 4.45, 4.48], [3.23, 7.18, 4.39]], "N": [[6.45, 4.75, 7.68], [8.86, 3.39, 1.42], [6.16, 1.76, 1.85], [7.17, 5.14, 0.59], [1.54, 0.84, 8.78], [1.98, 2.23, 4.63], [1.09, 0.65, 6.27], [1.57, 2.8, 0.71], [7.55, 2.99, 8.96], [8.36, 7.36, 4.12], [7.38, 2.61, 6.49], [0.15, 9.42, 3.97], [1.58, 4.37, 8.46], [1.98, 6.1, 6.63], [3.61, 4.29, 0.35], [4.96, 6.62, 0.72], [6.68, 2.06, 4.21], [5.62, 3.91, 2.95], [8.76, 9.13, 9.44], [7.04, 7.2, 1.98], [8.95, 5.63, 2.39], [7.26, 9.48, 3.05], [2.22, 8.45, 7.67], [0.6, 3.12, 6.53], [1.26, 4.05, 2.97], [0.47, 7.92, 5.9], [5.39, 3.83, 5.45], [0.9, 5.99, 4.38], [2.75, 6.42, 9.02], [5.56, 9.05, 1.21], [2.88, 4.48, 4.9]]}}, "density": {"method": "It's an input.", "g_per_cm3": 2.04}, "pressure": {"method": "The static pressure at that density, in r²SCAN+rVV10 by our DFT code.", "known_error": "It was within 1.5 GPa of VASP's in 19 films. It depends on the quench, and isn't a prediction of a deposited film's stress.", "gpa": 4.7}, "thermal_conductivity": {"method": "Calculated by the harmonic theory of Allen and Feldman, in r²SCAN+rVV10 without spin, by our plane-wave PAW DFT code. That relaxed the cell's atoms again at its volume, to 0.003 eV/Å, and found its force constants by perturbation theory, at 500 eV and the k-point (¼, ¼, ¼). They were interpolated to 4×4×4 wavevectors, with the long-ranged forces of the Born charges. A mode's diffusivity sums its couplings to the others by the heat flux, and we gave that sum's delta function a Gaussian's standard deviation of 2.4 meV, which is four spacings of the lower half of the modes. The modes have Bose–Einstein statistics, and the structure is frozen at every temperature. Anharmonicity, the long free paths of sound waves, any electrons' heat and a film's interfaces are left out.", "known_error": "It failed its check, and can read far too low. For 17 films of silicon nitride, silicon and carbon at room temperature, it gave a median 0.7 of the measured value, and 0.4 to 1.0 for eight in ten. It told them apart no better than one constant does. Hydrogenated silicon came out at a third of the measured value, and a bulk diamond-like carbon at under a tenth. Three carbon films read 0.8 to 1.5 at room temperature, and 0.4 to 0.9 at 100 K.", "cautions": ["Some of these results are doubtful; see the notes after them."], "at_300_k_w_per_m_k": 1.29, "along_x_y_and_z_at_300_k_w_per_m_k": [1.02, 1.4, 1.44], "by_temperature_w_per_m_k": {"100 K": 0.403, "150 K": 0.665, "200 K": 0.904, "250 K": 1.11, "300 K": 1.29, "400 K": 1.56, "500 K": 1.74, "600 K": 1.87}, "notes_on_the_results": {"cautions": ["In this cell, halving or doubling the Gaussian changes the value at 100 K by 14%."]}}, "dielectric_response": {"method": "Perturbation theory in r²SCAN+rVV10 by our DFT code, on a shifted 2×2×2 mesh, with the ions' part from the harmonic modes at Γ. One soft mode can dominate that part in a cell.", "known_error": "These weren't checked against measurements, and defect levels in a quenched cell's gap can inflate them. In 16 cells the electronic constant was a median 7% above that of a method in VASP, and the static one 11%.", "electronic_dielectric_constant": 4.45, "static_dielectric_constant": 6.2, "mean_born_charges_e": {"B": 1.6, "C": -0.88, "H": -0.02, "N": -2.07}}, "notes_on_the_results": {"remarks": ["The cells together hold free molecules, which a real film might lose: 1 H2."]}, "run_times": ["r²SCAN+rVV10 relaxation, perturbation theory with a field and Allen–Feldman sums in our DFT code (124 atoms): 491 s on 16 vCPUs (AMD EPYC)."]}